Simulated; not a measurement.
{"formula": "Rb2Ac2ZrS6", "space_group": "C2/m", "property": "spin–orbit splittings at the band edges", "method": {"name": "r²SCAN with spin–orbit coupling", "program": "dft", "known_error": "In our tests on 11 semiconductors with no atom heavier than tellurium, r²SCAN's split-off energies were typically 5% under the measured ones (in Carrier and Wei, arXiv:cond-mat/0403409), while its gaps are usually too narrow, and its spin splittings have had only one test against measurement (Sakano et al., arXiv:1205.3005)."}, "notes": ["The bands, and so the gap, were made self-consistent with spin–orbit coupling, with no atom moved.", "The crystal has an inversion, which with time reversal keeps every level twofold, so no band's spins are split.", "Coordinates of k are in the reciprocal axes of the conventional cell.", "The remaining notes are on the crystal's structure and ground state.", "The gap in r²SCAN+rVV10 is typically 20 to 30% too narrow, by our tests."], "structure": {"cell": {"a": 7.363, "b": 12.475, "c": 8.076, "beta": 107.66}, "sites": [["Rb", "4g", 0, 0.1709, 0], ["Ac", "4h", 0, 0.3348, 0.5], ["Zr", "2c", 0, 0, 0.5], ["S", "4i", 0.225, 0, 0.3071], ["S", "8j", 0.2132, 0.1497, 0.6927]], "relaxed_in": "r²SCAN+rVV10", "starting_structure": "a calculated one from the Alexandria database"}, "values": {"r²SCAN_gap_without_the_coupling_eV": 2.67, "r²SCAN_gap_with_the_coupling_eV": 2.64, "valence_top_at": "near k = (0, 0.1, 0)", "conduction_bottom_at": "zone-boundary point k = (0, 1, 0)", "valence_spin_splitting_meV": 0, "valence_spin_splitting_coefficient_α_eV_Å": 0, "conduction_spin_splitting_meV": 0, "conduction_spin_splitting_coefficient_α_eV_Å": 0}, "ground_state": {"method": "r²SCAN+rVV10", "program": "dft", "energy_above_hull_meV_per_atom": 75, "magnetic_order": "none"}, "notes_on_the_results": {"notes": ["Without the coupling, neither edge is a threefold level that lies clear of the other bands, so no split-off energy is given."]}, "run_times": {"this_property": ["r²SCAN single point, 2 runs (11 atoms): 12 s (24 k-points) and 30 s (5×5×5 k-mesh) on 4 vCPUs (Intel Xeon).", "r²SCAN single point with band energies (11 atoms, 24 k-points, bands at 77 k-points): 9 s on 16 vCPUs (Intel Xeon).", "r²SCAN single point with band energies (11 atoms, 24 k-points, bands at 27 k-points): 20 s on 4 vCPUs (Intel Xeon).", "r²SCAN+SOC single point with band energies (11 atoms, 24 k-points, with a search for the band edges over many further k-points): 4.5 min on 16 vCPUs (Intel Xeon).", "Together these used 78 vCPU-minutes."]}}